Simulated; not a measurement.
{"material": "amorphous SiO₂/largely crystalline HfO₂ with an oxide layer of 50% Lu and 50% Mo", "family": "dipole layers between amorphous silica and largely crystalline hafnia", "design": {"dopant": "Lu", "codopant": "Mo", "share": 50}, "added_cations_1e14_per_cm2": {"Lu": 3.63, "Mo": 3.63}, "method": "Learned potentials made this structure. NEP89 quenched the two films, and PET-MAD relaxed them, and then, with every mass set to 25 u, melted the middle of the stack at 5000 K, held it at 3200 K for 4.5 ps, cooled it to 1400 K in 9 ps and then to 100 K, and relaxed it. r²SCAN at 500 eV (PAW, Γ point, dipole correction) then relaxed it for up to 12 steps, towards 0.12 eV/Å. Atoms tagged 0 stayed where the potentials put them, and those tagged 2 moved as one body. The undoped stacks' and crystalline oxides' values were calculated beforehand in the DFT code, with the same PAW files. A threshold shift is the vacuum step of a blank, which is the same stack with a layer of HfO₂, less this stack's.", "check_against_measurements": "This method missed its check: for six elements, differences between mean shifts were 0.32 V off, where 0.25 was allowed and predicting no change gives 0.44. That supports a large change's direction, and not its size. The other quantities are unchecked. No measured shift was compared for Lu. No measured shift was compared for Mo.", "limits": "There is no silicon channel, gate metal or fixed charge, and the layer was put at the interface by hand. The potentials have no explicit long-range electrostatics. PET-MAD's energies favour large dipoles more than r²SCAN's do, so it probably exaggerates differences between layers. The slab's free faces can set its gap. The melt's height is fixed by an assumed volume for each oxide, which the added thickness mostly repeats.", "note": "This is one small glass. Its step scatters from glass to glass by 0.6 to 1.2 V, depending on the layer, so only the mean of many is a prediction. A state's shares are as the DFT code divides it among the atoms, and another division would give other shares.", "zero_of_the_shifts": "The blank only adds HfO₂ to HfO₂, which should shift nothing, yet its vacuum step lies 0.26 ± 0.05 V from that of the stack with no layer, for an unknown cause. So the zero of these shifts is unsure by about that much, and those from the blank were mostly more negative than the measured ones. This layer's mean shift is negative from the blank and positive from the stack with no layer, so the calculation doesn't show which way it moves a threshold.", "threshold_shift_of_all_cells_V": {"mean": -0.122, "standard_error": 0.081, "cells": 127, "mean_from_the_stack_with_no_layer": 0.147}, "r2SCAN": {"vacuum_step_hafnia_less_silica_eV": -1.043, "slab_gap_eV": 3.214, "highest_filled_state_shares": {"O": 0.95, "Si": 0.0, "Hf": 0.03, "Mo": 0.01, "Lu": 0.01}, "lowest_empty_state_shares": {"O": 0.36, "Si": 0.0, "Hf": 0.02, "Mo": 0.59, "Lu": 0.03}, "threshold_shift_V": -0.012, "largest_force_left_eV_per_angstrom": 0.094, "dopants": {"Lu": {"effective_coordination_number": 5.78, "oxygen_bond_angstrom": 2.223, "share_of_its_oxygens_on_Si": 0.0, "share_of_its_oxygens_on_Hf": 0.71}, "Mo": {"effective_coordination_number": 3.99, "oxygen_bond_angstrom": 1.792, "share_of_its_oxygens_on_Si": 0.0, "share_of_its_oxygens_on_Hf": 0.47}}, "Si_O_Si_bridges": 48, "oxygens_on_one_Si": 0, "O_O_bonds": 0}, "structure_from_the_learned_potentials": {"cell_angstrom": [10.5, 10.5, 30.0], "elements": "O Si O O O Si Si Si Si O O Si O O Si O O Si O O O Si O O O O O Si Si Si O O O O O Si O Si O Si O O O Si Si O O O Si Si O O Si O Si O O O O O O Si O O Si O O O O O O Si Hf O O Hf O Hf O Hf O O Hf O Hf O O O O O Hf Hf Hf O O Hf O O O Hf O Hf O Hf O O O O Hf Hf Hf Hf O Hf O O O Hf O O O O O Hf O Hf O O O O Hf O O O O Hf O O O O O Hf O O O Mo O Mo Lu O O O O O Lu O O O O Lu O Lu O O O O Mo O Mo O", "tags": "00010110100001111010110111100011010001011100000110011110100001100101011122221121112222111111222122112222111122111222211221212211111221112122221111111111111111111111111111", "positions_angstrom": [[9.705, 2.914, 5.266], [5.353, 4.503, 6.677], [2.316, 9.972, 5.791], [6.142, 3.68, 10.576], [0.91, 6.389, 7.606], [9.208, 6.261, 11.817], [5.222, 10.361, 11.62], [0.956, 6.766, 6.007], [1.625, 7.006, 11.638], [6.154, 0.969, 7.872], [7.594, 1.298, 5.704], [10.492, 2.656, 8.416], [0.578, 3.699, 7.321], [7.706, 8.612, 10.259], [4.938, 2.628, 10.867], [1.513, 7.222, 10.026], [2.148, 10.051, 10.174], [9.18, 1.547, 6.042], [5.282, 10.024, 10.028], [6.654, 5.392, 6.297], [1.081, 3.715, 11.632], [2.236, 9.882, 11.795], [1.204, 1.643, 8.794], [0.983, 0.235, 12.405], [8.177, 7.345, 12.489], [5.58, 1.444, 11.769], [9.053, 4.592, 12.107], [7.882, 5.614, 7.303], [3.874, 9.891, 6.327], [2.011, 6.292, 8.792], [0.193, 6.615, 12.27], [6.406, 6.27, 9.947], [5.508, 2.968, 6.16], [2.659, 5.792, 11.906], [10.183, 0.298, 5.693], [0.75, 9.684, 6.256], [4.953, 0.424, 5.624], [7.739, 7.157, 9.569], [9.308, 1.839, 7.641], [2.447, 4.403, 11.088], [10.121, 0.134, 10.159], [3.671, 3.432, 11.454], [0.666, 5.363, 5.184], [6.073, 1.426, 6.307], [3.725, 6.947, 6.49], [9.153, 5.271, 6.458], [5.13, 4.514, 8.298], [2.269, 4.822, 9.506], [10.031, 3.417, 11.346], [10.303, 4.247, 5.999], [4.221, 5.457, 6.032], [9.864, 3.352, 9.744], [0.962, 0.089, 9.216], [8.88, 9.928, 12.318], [6.311, 4.737, 9.386], [3.804, 10.355, 7.891], [9.554, 2.015, 12.023], [2.442, 7.147, 5.554], [4.506, 8.368, 6.252], [0.769, 9.697, 7.889], [0.193, 8.203, 5.79], [7.763, 8.831, 11.887], [6.302, 9.382, 12.333], [7.91, 7.113, 7.953], [4.909, 0.551, 8.841], [2.089, 8.365, 12.306], [7.689, 4.542, 8.524], [4.376, 1.921, 9.516], [3.37, 6.848, 8.086], [10.417, 4.147, 14.547], [9.034, 6.395, 10.219], [10.001, 0.449, 11.755], [0.902, 6.583, 24.377], [0.894, 2.581, 22.809], [0.902, 5.106, 22.993], [4.4, 1.329, 24.39], [4.725, 6.824, 18.78], [1.07, 2.733, 20.556], [2.652, 5.432, 24.81], [0.888, 7.495, 20.796], [4.37, 4.057, 19.137], [1.323, 1.835, 15.545], [6.149, 3.992, 23.283], [6.152, 0.181, 24.816], [0.898, 1.326, 24.389], [7.898, 10.36, 22.995], [8.228, 0.63, 20.413], [2.923, 1.537, 19.998], [2.625, 6.588, 20.356], [2.072, 4.294, 16.593], [7.953, 7.475, 20.649], [2.38, 10.19, 19.381], [7.9, 6.582, 24.38], [4.396, 7.83, 22.802], [0.9, 10.361, 22.988], [8.356, 3.812, 14.299], [2.649, 2.623, 24.764], [7.895, 2.582, 22.804], [7.102, 10.396, 14.858], [8.101, 2.53, 17.116], [6.152, 7.872, 24.757], [7.899, 1.331, 24.388], [4.401, 10.357, 23.001], [2.65, 3.99, 23.288], [0.563, 0.929, 19.642], [9.774, 6.343, 20.682], [8.207, 0.659, 17.935], [6.166, 2.098, 16.562], [6.15, 9.244, 23.285], [9.649, 9.247, 23.274], [6.081, 5.242, 19.244], [4.374, 2.765, 20.633], [4.505, 0.962, 14.607], [4.4, 6.577, 24.385], [2.644, 7.875, 24.755], [9.642, 2.626, 24.766], [7.896, 7.832, 22.795], [9.6, 10.067, 19.288], [2.674, 3.744, 21.285], [9.651, 5.437, 24.807], [4.399, 5.106, 22.994], [2.601, 9.072, 21.161], [9.65, 7.877, 24.745], [4.4, 7.757, 20.617], [4.396, 2.578, 22.804], [2.648, 9.243, 23.28], [7.718, 3.56, 18.932], [2.547, 7.105, 17.236], [8.062, 4.446, 16.143], [6.068, 6.513, 20.892], [6.422, 10.197, 19.347], [9.651, 0.182, 24.805], [6.15, 5.431, 24.808], [7.957, 8.78, 19.094], [4.338, 9.423, 19.322], [7.752, 2.498, 20.686], [2.645, 0.18, 24.808], [6.181, 3.837, 21.134], [7.899, 5.109, 22.992], [0.902, 7.831, 22.791], [6.147, 2.623, 24.759], [9.648, 3.994, 23.289], [8.737, 2.117, 15.281], [7.828, 6.182, 19.07], [2.385, 9.601, 17.444], [6.112, 1.392, 14.892], [9.614, 3.409, 20.972], [0.726, 3.348, 15.974], [9.594, 4.986, 18.906], [6.193, 9.044, 21.076], [7.934, 7.253, 16.182], [5.295, 7.285, 15.617], [9.634, 8.927, 21.14], [6.922, 5.407, 14.146], [2.771, 5.35, 18.469], [5.863, 1.508, 20.026], [0.707, 7.984, 15.383], [10.011, 9.397, 17.3], [6.658, 2.725, 13.789], [4.278, 8.412, 17.238], [0.085, 6.609, 17.78], [7.939, 9.387, 16.539], [3.733, 10.254, 12.222], [0.841, 8.77, 19.27], [6.043, 9.612, 17.443], [10.076, 3.21, 17.443], [6.635, 6.117, 15.781], [5.904, 5.189, 17.152], [0.911, 8.058, 17.049], [1.111, 4.224, 19.293]]}, "structure_after_r2SCAN": {"cell_angstrom": [10.5, 10.5, 30.0], "elements": "O Si O O O Si Si Si Si O O Si O O Si O O Si O O O Si O O O O O Si Si Si O O O O O Si O Si O Si O O O Si Si O O O Si Si O O Si O Si O O O O O O Si O O Si O O O O O O Si Hf O O Hf O Hf O Hf O O Hf O Hf O O O O O Hf Hf Hf O O Hf O O O Hf O Hf O Hf O O O O Hf Hf Hf Hf O Hf O O O Hf O O O O O Hf O Hf O O O O Hf O O O O Hf O O O O O Hf O O O Mo O Mo Lu O O O O O Lu O O O O Lu O Lu O O O O Mo O Mo O", "tags": "00010110100001111010110111100011010001011100000110011110100001100101011122221121112222111111222122112222111122111222211221212211111221112122221111111111111111111111111111", "positions_angstrom": [[9.705, 2.914, 5.266], [5.353, 4.503, 6.677], [2.316, 9.972, 5.791], [6.169, 3.69, 10.565], [0.91, 6.389, 7.606], [9.217, 6.251, 11.842], [5.26, 10.422, 11.666], [0.956, 6.766, 6.007], [1.637, 7.029, 11.629], [6.154, 0.969, 7.872], [7.594, 1.298, 5.704], [10.492, 2.656, 8.416], [0.578, 3.699, 7.321], [7.716, 8.604, 10.263], [4.966, 2.644, 10.857], [1.508, 7.229, 10.016], [2.188, 10.071, 10.17], [9.18, 1.547, 6.042], [5.292, 10.068, 10.066], [6.654, 5.392, 6.297], [1.132, 3.661, 11.604], [2.289, 9.897, 11.793], [1.204, 1.643, 8.794], [1.014, 0.203, 12.41], [8.166, 7.334, 12.487], [5.622, 1.503, 11.79], [9.186, 4.587, 12.159], [7.882, 5.614, 7.303], [3.874, 9.891, 6.327], [2.011, 6.292, 8.792], [0.189, 6.705, 12.262], [6.394, 6.28, 9.93], [5.508, 2.968, 6.16], [2.637, 5.792, 11.905], [10.183, 0.298, 5.693], [0.75, 9.684, 6.256], [4.953, 0.424, 5.624], [7.744, 7.15, 9.576], [9.308, 1.839, 7.641], [2.466, 4.408, 11.081], [10.152, 0.108, 10.158], [3.713, 3.47, 11.436], [0.666, 5.363, 5.184], [6.073, 1.426, 6.307], [3.725, 6.947, 6.49], [9.153, 5.271, 6.458], [5.13, 4.514, 8.298], [2.274, 4.828, 9.498], [10.071, 3.402, 11.345], [10.303, 4.247, 5.999], [4.221, 5.457, 6.032], [9.871, 3.357, 9.743], [0.986, 0.086, 9.218], [8.915, 9.909, 12.295], [6.313, 4.746, 9.381], [3.804, 10.355, 7.891], [9.631, 1.992, 12.013], [2.442, 7.147, 5.554], [4.506, 8.368, 6.252], [0.769, 9.697, 7.889], [0.193, 8.203, 5.79], [7.779, 8.826, 11.891], [6.343, 9.424, 12.354], [7.91, 7.113, 7.953], [4.909, 0.551, 8.841], [2.184, 8.369, 12.273], [7.689, 4.542, 8.524], [4.388, 1.928, 9.516], [3.37, 6.848, 8.086], [10.882, 4.07, 14.744], [9.011, 6.351, 10.241], [10.042, 0.424, 11.753], [1.444, 6.567, 24.683], [1.435, 2.565, 23.115], [1.443, 5.09, 23.299], [4.941, 1.313, 24.695], [5.269, 6.813, 19.081], [1.624, 2.689, 20.877], [3.193, 5.417, 25.115], [1.42, 7.476, 21.102], [4.895, 4.047, 19.434], [1.812, 1.789, 15.855], [6.691, 3.976, 23.589], [6.693, 0.165, 25.121], [1.44, 1.31, 24.694], [8.439, 10.344, 23.3], [8.757, 0.614, 20.707], [3.464, 1.503, 20.344], [3.153, 6.582, 20.633], [2.495, 4.271, 16.857], [8.492, 7.462, 20.963], [2.931, 10.165, 19.698], [8.442, 6.566, 24.685], [4.938, 7.814, 23.107], [1.441, 10.345, 23.293], [8.849, 3.75, 14.542], [3.19, 2.607, 25.069], [8.437, 2.566, 23.109], [7.81, 10.212, 15.058], [8.561, 2.474, 17.382], [6.694, 7.856, 25.063], [8.441, 1.315, 24.693], [4.942, 10.341, 23.306], [3.191, 3.975, 23.593], [1.113, 0.903, 19.95], [10.313, 6.324, 21.027], [8.739, 0.622, 18.225], [6.696, 1.971, 16.656], [6.691, 9.228, 23.591], [10.19, 9.231, 23.579], [6.612, 5.234, 19.545], [4.909, 2.757, 20.932], [5.261, 0.696, 14.59], [4.942, 6.561, 24.69], [3.185, 7.859, 25.06], [10.184, 2.611, 25.071], [8.437, 7.816, 23.1], [10.147, 10.054, 19.596], [3.217, 3.729, 21.592], [10.192, 5.421, 25.113], [4.941, 5.09, 23.3], [3.148, 9.057, 21.47], [10.192, 7.862, 25.05], [4.941, 7.74, 20.918], [4.938, 2.562, 23.11], [3.19, 9.227, 23.585], [8.24, 3.51, 19.21], [3.121, 7.054, 17.472], [8.533, 4.358, 16.387], [6.596, 6.501, 21.205], [6.968, 10.182, 19.637], [10.193, 0.167, 25.111], [6.692, 5.415, 25.113], [8.506, 8.752, 19.395], [4.885, 9.403, 19.619], [8.279, 2.478, 20.982], [3.187, 0.164, 25.114], [6.715, 3.824, 21.433], [8.441, 5.094, 23.298], [1.444, 7.816, 23.096], [6.688, 2.607, 25.064], [10.19, 3.978, 23.594], [9.236, 2.049, 15.554], [8.376, 6.142, 19.408], [2.921, 9.543, 17.752], [6.817, 1.209, 15.01], [10.149, 3.391, 21.254], [1.173, 3.301, 16.225], [10.136, 4.906, 19.271], [6.738, 9.034, 21.378], [8.505, 7.154, 16.484], [5.862, 7.241, 15.902], [10.175, 8.917, 21.448], [7.454, 5.36, 14.406], [3.271, 5.317, 18.744], [6.399, 1.5, 20.306], [1.176, 7.859, 15.741], [10.573, 9.352, 17.624], [7.316, 2.513, 13.851], [4.836, 8.378, 17.531], [0.693, 6.566, 18.216], [8.525, 9.297, 16.852], [3.759, 10.334, 12.251], [1.39, 8.766, 19.594], [6.611, 9.57, 17.73], [10.549, 3.188, 17.707], [7.183, 6.058, 16.063], [6.459, 5.164, 17.459], [1.472, 8.003, 17.388], [1.659, 4.144, 19.588]]}, "run_times": ["melt and quench of 2 cells with the learned potential PET-MAD, 64 runs (170 atoms): 2,502 to 6,261 s each on 4 vCPUs (AMD EPYC, Intel Xeon).", "r²SCAN relaxation, 128 runs (170 atoms): 121 to 1,230 s each on 16 vCPUs (AMD EPYC, Intel Xeon).", "HSE06 single point, 4 runs (170 atoms): 420 to 879 s each on 16 vCPUs (AMD EPYC)."]}